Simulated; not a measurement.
{"formula": "AuAsO4", "space_group": "C2/c", "property": "orbital make-up of the electronic states", "method": {"name": "r²SCAN, with Löwdin's projections of the states", "program": "our DFT code", "known_error": "In our tests on 61 crystals, our DFT code and VASP agreed within 0.05 eV on a centre and 1 point on a share nine times in ten, but another choice of orbitals often changes a share by 10 to 60% of itself, and typically moves a centre by 0.1 eV, or by 0.3 for an early metal's d and 0.7 for a metal's p."}, "notes": ["Our DFT code projects the states on free atoms' orbitals, made orthogonal by Löwdin's method, and our own script averages over energy, so counts and shares are approximate.", "A shell's centre is the mean energy of the middle 80% of its filled states, over all its element's atoms, and its marks are the means around their 10% and 90% points. Its count includes its share of the bonds, so a formally empty shell has one too.", "What a shell has below the lowest energy that is counted, as in the 2s bands of N, O and F, is left out, so its count can be short.", "Energies are from the valence-band top, and states are counted down to −12 eV, or −17 for As 4s. A shell may have gaps between its marks, so its centre is a mean and needn't be a level. Weight in a distant band can pull a mark far out, and the centre too.", "The shares of the highest filled and the lowest empty state are means over any states that are degenerate with them. Those within 0.3 eV can differ, since a flatter band nearby can outweigh that state.", "The rest of the states lies in shells that aren't named, such as most elements' outer s, or in no orbital, as between the atoms. Most metals' empty p shells aren't projected on, so their neighbours' counts and shares take in part of that weight.", "These states are calculated without spin–orbit coupling, which would split Au 5d.", "The remaining notes are on the crystal's structure and ground state.", "In our tests on compounds of Rh, Ir, Pd, Pt or Au with oxygen or a halogen, the gap in r²SCAN was typically 30 to 50% narrower than HSE06's, which may itself be too wide."], "structure": {"cell": {"a": 8.029, "b": 5.881, "c": 7.849, "beta": 96.34}, "sites": [["Au", "4c", 0.25, 0.25, 0], ["As", "4e", 0, 0.0658, 0.25], ["O", "8f", 0.0212, 0.229, 0.0742], ["O", "8f", 0.1808, 0.086, 0.7826]], "relaxed_in": "r²SCAN", "starting_structure": "a calculated one from the Materials Project"}, "values": {"filled_shells": {"Au 5d": {"electrons_per_atom": 8.8, "centre_eV": -3.3, "lower_mark_eV": -6.4, "upper_mark_eV": -0.8}, "As 4s": {"electrons_per_atom": 0.6, "centre_eV": -9.1, "lower_mark_eV": -9.7, "upper_mark_eV": -4.8}, "As 4p": {"electrons_per_atom": 1.2, "centre_eV": -5.11, "lower_mark_eV": -7.0, "upper_mark_eV": -2.0}, "O 2p": {"electrons_per_atom": 4.9, "centre_eV": -3.03, "lower_mark_eV": -6.9, "upper_mark_eV": -0.7}}, "shares_within_0.3_eV_of_the_valence_band_top_percent": {"O 2p": 72, "Au 5d": 26, "the rest": 1}, "shares_within_0.3_eV_of_the_conduction_band_bottom_percent": {"O 2p": 46, "Au 5d": 41, "As 4p": 3, "As 4s": 2, "the rest": 8}, "shares_of_the_highest_filled_state_percent": {"O 2p": 71, "Au 5d": 27, "the rest": 2}, "shares_of_the_lowest_empty_state_percent": {"O 2p": 43, "Au 5d": 41, "As 4p": 5, "As 4s": 2, "the rest": 9}}, "ground_state": {"method": "r²SCAN", "program": "our DFT code", "energy_above_hull_meV_per_atom": 0, "magnetic_order": "none"}, "run_times": {"this_property": ["Our DFT code, r²SCAN single point with density of states (12 atoms, 144 k-points, 1,008-point k-mesh for the density of states): 33 s on 16 vCPUs (Intel Xeon)."]}}